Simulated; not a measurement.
{"formula": "K4BiTa3O12", "space_group": "Im-3m", "property": "band gap", "method": {"name": "HSE06, without phonons or spin–orbit coupling, but for the values that name the coupling", "program": "dft", "known_error": "In our tests on 25 oxides of early transition metals to which it gave 2 to 4 eV, HSE06 missed the measured gap, mostly an edge of absorption, by 0.4 eV on average, and was usually too wide."}, "notes": ["Whether the gap is direct is left open, since the calculated cell is nearly 4 copies of a smaller one, whose bands it folds together.", "The change that spin–orbit coupling makes to the gap is from HSE06 made self-consistent with it."], "structure": {"cell": {"a": 8.056}, "sites": [["K", "8c", 0.25, 0.25, 0.25], ["Bi", "2a", 0, 0, 0], ["Ta", "6b", 0, 0.5, 0.5], ["O", "12d", 0.25, 0, 0.5], ["O", "12e", 0.2569, 0, 0]], "relaxed_in": "r²SCAN", "starting_structure": "a calculated one from the Alexandria database"}, "values": {"band_gap_eV": 2.31, "gap_type": null, "least_direct_gap_eV": null, "band_gap_with_spin_orbit_eV": 2.35}, "ground_state": {"method": "r²SCAN", "program": "dft", "energy_above_hull_meV_per_atom": 20, "band_gap_eV": 1.29, "band_gap_with_spin_orbit_eV": 1.33, "magnetic_order": "none"}, "run_times": {"this_property": ["HSE06 single point (20 atoms, 4×4×4 k-mesh): 36 s on 16 vCPUs (Intel Xeon).", "HSE06 single point with band energies (20 atoms, 3×3×3 k-mesh, bands at 1 k-point): 19 s on 16 vCPUs (Intel Xeon).", "HSE06+SOC single point with band energies (20 atoms, 3×3×3 k-mesh, bands at 1 k-point): 91 s on 32 vCPUs (Intel Xeon).", "Together these used 63 vCPU-minutes."]}}